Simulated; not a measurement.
{"formula": "In4SnS8", "space_group": "R3m", "property": "infrared spectrum", "method": {"name": "r²SCAN, from the harmonic vibrations at Γ and the Born charges", "program": "dft", "known_error": "In our tests of r²SCAN on 200 measured infrared and Raman lines of 41 crystals, half of the frequencies were within 1.6% and nine in ten within 7%, soft ones worst, but no intensity was compared with a measurement."}, "notes": ["By symmetry, the optical modes are 9A1 + 12E, seen in both Raman and infrared spectra; and 3A2, seen in neither.", "Only a few kinds of bond are examined in naming a mode's motion, so it may also stretch others.", "The lines are at their harmonic, transverse frequencies. Stability away from Γ wasn't calculated. Intensities are areas, averaged over directions and for a mole of the formula as it's written. A relative one has the largest as 100, and is null where symmetry forbids the line. Brackets give the direction of the field that is absorbed. Only the main shares of the kinetic energy are given.", "The values leave out spin–orbit coupling."], "values": {"infrared_active_lines": 21, "strongest_line_cm-1": 208, "its_intensity_km_per_mol": 2306, "total_intensity_km_per_mol": 5209, "highest_polar_longitudinal_frequency_cm-1": 353, "lines": [{"frequency_cm-1": 47, "symmetry": "A2", "relative_intensity": null, "raman_active": false, "kinetic_energy": "In 85%, S 15%"}, {"frequency_cm-1": 47, "symmetry": "E (⊥ c)", "relative_intensity": 0, "raman_active": true, "kinetic_energy": "In 53%, Sn 28%, S 18%"}, {"frequency_cm-1": 87, "symmetry": "E (⊥ c)", "relative_intensity": 0, "raman_active": true, "kinetic_energy": "In 88%"}, {"frequency_cm-1": 89, "symmetry": "A1 (∥ c)", "relative_intensity": 1, "raman_active": true, "kinetic_energy": "In 60%, Sn 27%"}, {"frequency_cm-1": 89, "symmetry": "E (⊥ c)", "relative_intensity": 0, "raman_active": true, "kinetic_energy": "In 73%, Sn 19%"}, {"frequency_cm-1": 142, "symmetry": "A1 (∥ c)", "relative_intensity": 0, "raman_active": true, "kinetic_energy": "In 59%, S 29%"}, {"frequency_cm-1": 142, "symmetry": "E (⊥ c)", "relative_intensity": 0, "raman_active": true, "kinetic_energy": "In 58%, S 26%, Sn 17%"}, {"frequency_cm-1": 171, "symmetry": "A2", "relative_intensity": null, "raman_active": false, "kinetic_energy": "S 98%", "motion": "stretches In–S"}, {"frequency_cm-1": 176, "symmetry": "E (⊥ c)", "relative_intensity": 3, "raman_active": true, "kinetic_energy": "S 98%"}, {"frequency_cm-1": 185, "symmetry": "E (⊥ c)", "relative_intensity": 7, "raman_active": true, "kinetic_energy": "S 96%"}, {"frequency_cm-1": 191, "symmetry": "A1 (∥ c)", "relative_intensity": 12, "raman_active": true, "kinetic_energy": "In 71%, S 18%"}, {"frequency_cm-1": 208, "symmetry": "E (⊥ c)", "relative_intensity": 100, "raman_active": true, "kinetic_energy": "S 74%, In 23%", "motion": "stretches In–S"}, {"frequency_cm-1": 213, "symmetry": "A1 (∥ c)", "relative_intensity": 51, "raman_active": true, "kinetic_energy": "S 59%, Sn 31%", "motion": "stretches Sn–S"}, {"frequency_cm-1": 221, "symmetry": "A2", "relative_intensity": null, "raman_active": false, "kinetic_energy": "S 87%", "motion": "stretches In–S"}, {"frequency_cm-1": 234, "symmetry": "E (⊥ c)", "relative_intensity": 4, "raman_active": true, "kinetic_energy": "S 83%, In 15%", "motion": "stretches In–S"}, {"frequency_cm-1": 253, "symmetry": "E (⊥ c)", "relative_intensity": 2, "raman_active": true, "kinetic_energy": "S 88%", "motion": "stretches In–S"}, {"frequency_cm-1": 263, "symmetry": "A1 (∥ c)", "relative_intensity": 0, "raman_active": true, "kinetic_energy": "S 84%, In 16%", "motion": "stretches In–S"}, {"frequency_cm-1": 282, "symmetry": "E (⊥ c)", "relative_intensity": 0, "raman_active": true, "kinetic_energy": "S 92%", "motion": "stretches In–S"}, {"frequency_cm-1": 294, "symmetry": "E (⊥ c)", "relative_intensity": 15, "raman_active": true, "kinetic_energy": "S 96%", "motion": "stretches In–S"}, {"frequency_cm-1": 298, "symmetry": "A1 (∥ c)", "relative_intensity": 13, "raman_active": true, "kinetic_energy": "S 89%", "motion": "stretches In–S"}, {"frequency_cm-1": 309, "symmetry": "A1 (∥ c)", "relative_intensity": 0, "raman_active": true, "kinetic_energy": "S 83%", "motion": "stretches In–S"}, {"frequency_cm-1": 311, "symmetry": "E (⊥ c)", "relative_intensity": 15, "raman_active": true, "kinetic_energy": "S 77%", "motion": "stretches Sn–S and In–S"}, {"frequency_cm-1": 326, "symmetry": "A1 (∥ c)", "relative_intensity": 1, "raman_active": true, "kinetic_energy": "S 94%"}, {"frequency_cm-1": 351, "symmetry": "A1 (∥ c)", "relative_intensity": 0, "raman_active": true, "kinetic_energy": "S 99%", "motion": "stretches In–S"}]}, "structure": {"cell": {"a": 7.594, "c": 18.581}, "sites": [["In", "3a", 0, 0, 0], ["In", "9b", 0.1541, 0.8459, 0.4657], ["Sn", "3a", 0, 0, 0.6203], ["S", "3a", 0, 0, 0.3831], ["S", "3a", 0, 0, 0.8668], ["S", "9b", 0.1543, 0.8457, 0.7147], ["S", "9b", 0.1715, 0.8285, 0.2159]], "relaxed_in": "r²SCAN", "starting_structure": "a calculated one from the Materials Project"}, "ground_state": {"method": "r²SCAN", "program": "dft", "energy_above_hull_meV_per_atom": 19, "magnetic_order": "none"}, "notes_on_the_results": {"notes": ["The Born charges, as means over directions and each element's atoms, are 3.33 for In, 3.90 for Sn and −2.15 for S. A line's dipole needn't follow from the mean Born charges, since their principal values run from 2.53 to 4.47 for In, from 3.30 to 5.10 for Sn and from −3.32 to −1.31 for S.", "The remaining notes are on the crystal's structure and ground state.", "At its size, the gap in r²SCAN is typically 20 to 40% too narrow, by our tests, and can be under half the real one."]}, "run_times": {"this_property": ["r²SCAN DFPT Γ-point phonons, permittivity and Born charges with their ground state (13 atoms, 5×5×5 k-mesh, further k-points of its own for the field's response): 1.8 min on 16 vCPUs (AMD EPYC)."]}}